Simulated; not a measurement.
{"formula": "SnNbSe2", "space_group": "P6_3/mmc", "property": "surface energy and work function", "of": {"face": "(1 0 -1 1)", "termination": "half a plane of Sn, with Se at 0.47 Å beneath it as cut"}, "method": {"name": "r²SCAN on a slab", "program": "dft", "known_error": "In our r²SCAN tests, work functions were 0.2 eV too low on average and up to 0.7 (37 faces of 16 crystals), and five elements' mean surface energies within 21% of measurement; compounds' are untested."}, "notes": ["The surface stress is rough: in our test on one face of a metal, it went from 0.8 to 1.9 N/m with the mesh and the thickness.", "The cut leaves half of one plane on each side, and a face that ends in a whole plane can have very different values.", "The cut breaks 6.2 Nb–Nb (3.45 Å), 6.2 Nb–Se (2.59 Å) and 1.6 Sn–Se (2.93 Å) bonds per nm², besides 6.2 Sn–Sn (3.45 Å) contacts, for the two new faces together.", "The slab is bare and stoichiometric. A learned potential (PET-OMat) chose its cut and starting positions, from which r²SCAN relaxed it, with its middle held. A reconstruction may have been missed, and no other thickness was tried.", "The values leave out spin–orbit coupling."], "structure": {"cell": {"a": 3.455, "c": 18.344}, "sites": [["Sn", "2a", 0, 0, 0], ["Nb", "2c", "1/3", "2/3", 0.25], ["Se", "4e", 0, 0, 0.1597]], "relaxed_in": "r²SCAN", "starting_structure": "a calculated one from the Alexandria database", "slab": {"atoms": 64, "thickness_A": 11.8, "surface_cell": {"a": 3.45, "b": 37.17, "gamma": 90.0}}}, "values": {"surface_energy_J_per_m2": 0.83, "work_function_eV": 4.46, "tensile_surface_stress_averaged_over_directions_N_per_m": -0.2, "outer_atoms_move_out_from_slab_middle_A": {"Sn": -0.61}}, "ground_state": {"method": "r²SCAN", "program": "dft", "energy_above_hull_meV_per_atom": 23, "magnetic_order": "none"}, "notes_on_the_results": {"notes": ["Another cut of this face gives 0.84 J/m², as the mean of its two sides.", "Another cut of this face gives 0.7 J/m², as the mean of its two sides."]}, "run_times": {"this_property": ["The learned potential PET-OMat, first guess at the structure, which DFT may not use (8 atoms): 8 s on 4 vCPUs (AMD EPYC).", "The learned potential PET-OMat, screening and relaxations of candidate slabs, 3 runs (at most 112 atoms): from 74 s (1 face) to 6.5 min (13 faces) on 16 vCPUs, summing to 9.2 min.", "r²SCAN relaxation in a fixed cell (8 atoms, 121 k-points, cell with vacuum, 4 steps): 37 s on 4 vCPUs (Intel Xeon).", "r²SCAN relaxation in a fixed cell, 4 runs (cell with vacuum): from 75 s (32 atoms, 22 k-points, 7 steps) to 12 min (64 atoms, 12 k-points, 14 steps) on 16 vCPUs, summing to 18 min.", "r²SCAN single point, 4 runs (8 atoms): from 50 s (1,024 k-points) to 2.0 min (1,056 k-points) on 4 vCPUs (Intel Xeon), summing to 5.1 min.", "r²SCAN single point, 6 runs: from 34 s (32 atoms, 48 k-points, cell with vacuum) to 3.5 min (64 atoms, 24 k-points, cell with vacuum) on 16 vCPUs, summing to 11 min.", "Together these used 11 vCPU-hours.", "These runs were for 5 cuts of its faces together."]}}